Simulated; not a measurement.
{"formula": "C10H11Cl5N2Re", "space_group": "P2_1/m", "property": "electric field gradients and quadrupole couplings", "method": {"name": "r²SCAN+rVV10", "program": "dft", "known_error": "In our tests on 74 crystals, none a known magnet or with a U, 83 quadrupole couplings lay typically 10% from the measured ones, but small ones can be far off, and in four salts with nearly degenerate d orbitals Fe's Mössbauer splittings were mostly 1.6 to 3 times too large."}, "notes": ["The gradients are for atoms at rest. Vzz is the tensor's principal value of largest size. A coupling is the size of eQVzz/h, for the isotope's tabulated quadrupole moment Q (Stone, IAEA, INDC(NDS)-0833, 2021). A site's number counts its element's sites in the structure's order. The gradients are calculated with harder PAW data than usual, which can change the gradients at elements other than Re by about a tenth.", "Spin–orbit coupling is left out, which can move the gradients at and beside Re. In our tests it moved some heavy elements' by next to nothing, and Bi's in Bi₂Se₃ by over half.", "The gradients are those of the magnetic state, whose order, uneven filling of the orbitals or slight distortion can give a site a gradient or an asymmetry that the structure's symmetry forbids. Where it makes a site's atoms differ, the largest is given. An NQR line leaves out the hyperfine field of that order, which would split it.", "Our tests had no ²H, and no ¹⁴N in a molecule. Where water or a CH₃, NH₃ or NH₄ group turns, a measured coupling is an average, and can be far smaller.", "The remaining notes are on the crystal's structure and ground state.", "Without a U, the gap in r²SCAN+rVV10 of a compound with moments on an open d shell can be several times too narrow.", "With spin–orbit coupling a gap in r²SCAN+rVV10 is usually too narrow, so it needn't be nearer the real one than the gap without.", "The magnetic orders were compared without spin–orbit coupling, which is strong on Re, and can change which is lowest.", "r²SCAN+rVV10 can choose the wrong magnetic order, or give one to a crystal that really has none."], "caution": "Some of these results are doubtful; see the notes after them.", "values": {"sites": {"N1": {"Vzz_1e21_V_per_m2": 1.56, "asymmetry": 0.68, "isotope": "14N", "quadrupole_coupling_size_MHz": 0.772, "highest_NQR_line_MHz": 0.711}, "N2": {"Vzz_1e21_V_per_m2": -3.51, "asymmetry": 0.18, "isotope": "14N", "quadrupole_coupling_size_MHz": 1.73, "highest_NQR_line_MHz": 1.38}, "H1": {"Vzz_1e21_V_per_m2": 3.06, "asymmetry": 0.15, "isotope": "2H", "quadrupole_coupling_size_MHz": 0.211, "highest_NQR_line_MHz": 0.166}, "H2": {"Vzz_1e21_V_per_m2": 2.79, "asymmetry": 0.09, "isotope": "2H", "quadrupole_coupling_size_MHz": 0.193, "highest_NQR_line_MHz": 0.149}, "H3": {"Vzz_1e21_V_per_m2": 2.71, "asymmetry": 0.05, "isotope": "2H", "quadrupole_coupling_size_MHz": 0.187, "highest_NQR_line_MHz": 0.143}, "H4": {"Vzz_1e21_V_per_m2": 2.86, "asymmetry": 0.06, "isotope": "2H", "quadrupole_coupling_size_MHz": 0.197, "highest_NQR_line_MHz": 0.151}, "H5": {"Vzz_1e21_V_per_m2": 2.76, "asymmetry": 0.08, "isotope": "2H", "quadrupole_coupling_size_MHz": 0.191, "highest_NQR_line_MHz": 0.147}, "H6": {"Vzz_1e21_V_per_m2": 2.67, "asymmetry": 0.02, "isotope": "2H", "quadrupole_coupling_size_MHz": 0.184, "highest_NQR_line_MHz": 0.139}, "H7": {"Vzz_1e21_V_per_m2": 2.72, "asymmetry": 0.09, "isotope": "2H", "quadrupole_coupling_size_MHz": 0.188, "highest_NQR_line_MHz": 0.145}, "H8": {"Vzz_1e21_V_per_m2": 2.85, "asymmetry": 0.06, "isotope": "2H", "quadrupole_coupling_size_MHz": 0.197, "highest_NQR_line_MHz": 0.15}, "H9": {"Vzz_1e21_V_per_m2": 2.73, "asymmetry": 0.03, "isotope": "2H", "quadrupole_coupling_size_MHz": 0.189, "highest_NQR_line_MHz": 0.143}, "H10": {"Vzz_1e21_V_per_m2": 2.84, "asymmetry": 0.05, "isotope": "2H", "quadrupole_coupling_size_MHz": 0.196, "highest_NQR_line_MHz": 0.15}, "H11": {"Vzz_1e21_V_per_m2": 2.79, "asymmetry": 0.08, "isotope": "2H", "quadrupole_coupling_size_MHz": 0.193, "highest_NQR_line_MHz": 0.149}, "Re": {"Vzz_1e21_V_per_m2": -4.33, "asymmetry": 0.23, "Vzz_axis": "along its bonds to Cl and N", "isotope": "187Re", "quadrupole_coupling_size_MHz": 203, "highest_NQR_line_MHz": 60.3}, "C1": {"Vzz_1e21_V_per_m2": -3.99, "asymmetry": 0.93}, "C2": {"Vzz_1e21_V_per_m2": 4.14, "asymmetry": 0.23}, "C3": {"Vzz_1e21_V_per_m2": 3.54, "asymmetry": 0.95}, "C4": {"Vzz_1e21_V_per_m2": -3.82, "asymmetry": 0.97}, "C5": {"Vzz_1e21_V_per_m2": 5.29, "asymmetry": 0.08}, "C6": {"Vzz_1e21_V_per_m2": 3.68, "asymmetry": 0.09}, "C7": {"Vzz_1e21_V_per_m2": 3.67, "asymmetry": 0.1}, "C8": {"Vzz_1e21_V_per_m2": 3.69, "asymmetry": 0.95}, "C9": {"Vzz_1e21_V_per_m2": 5.07, "asymmetry": 0.05}, "C10": {"Vzz_1e21_V_per_m2": 3.83, "asymmetry": 0.08}, "Cl1": {"Vzz_1e21_V_per_m2": 14.4, "asymmetry": 0.01, "isotope": "35Cl", "quadrupole_coupling_size_MHz": 28.3, "highest_NQR_line_MHz": 14.2}, "Cl2": {"Vzz_1e21_V_per_m2": 14.8, "asymmetry": 0.11, "isotope": "35Cl", "quadrupole_coupling_size_MHz": 29.3, "highest_NQR_line_MHz": 14.7}, "Cl3": {"Vzz_1e21_V_per_m2": 14.9, "asymmetry": 0.11, "isotope": "35Cl", "quadrupole_coupling_size_MHz": 29.5, "highest_NQR_line_MHz": 14.8}}}, "structure": {"cell": {"a": 7.158, "b": 6.889, "c": 15.051, "beta": 103.03}, "sites": [["N", "2e", 0.151, 0.25, 0.3456], ["N", "2e", 0.324, 0.25, 0.9025], ["H", "2e", 0.0608, 0.25, 0.2824], ["H", "2e", 0.1261, 0.25, 0.9839], ["H", "2e", 0.1337, 0.25, 0.5643], ["H", "2e", 0.3687, 0.25, 0.1289], ["H", "2e", 0.3845, 0.25, 0.2865], ["H", "2e", 0.4878, 0.25, 0.58], ["H", "2e", 0.5437, 0.25, 0.8331], ["H", "2e", 0.618, 0.25, 0.4388], ["H", "2e", 0.7172, 0.25, 0.1251], ["H", "2e", 0.8021, 0.25, 0.9723], ["H", "2e", 0.9212, 0.25, 0.406], ["Re", "2e", 0.105, 0.25, 0.7798], ["C", "2e", 0.0757, 0.25, 0.4193], ["C", "2e", 0.195, 0.25, 0.505], ["C", "2e", 0.2771, 0.25, 0.9844], ["C", "2e", 0.3401, 0.25, 0.3505], ["C", "2e", 0.3922, 0.25, 0.5129], ["C", "2e", 0.4143, 0.25, 0.0651], ["C", "2e", 0.4654, 0.25, 0.4348], ["C", "2e", 0.511, 0.25, 0.8998], ["C", "2e", 0.6069, 0.25, 0.0627], ["C", "2e", 0.6546, 0.25, 0.9784], ["Cl", "2e", 0.8599, 0.25, 0.6451], ["Cl", "4f", 0.0558, 0.5082, 0.156], ["Cl", "4f", 0.2798, 0.0097, 0.7217]], "relaxed_in": "r²SCAN+rVV10", "starting_structure": "a measured one from the Crystallography Open Database"}, "ground_state": {"method": "r²SCAN+rVV10", "program": "dft", "energy_above_hull_meV_per_atom": 181, "magnetic_order": "antiferromagnetic"}, "notes_on_the_results": {"notes": ["By Löwdin's projections, Re's d orbitals hold 5.24 electrons, and dxy + dx²−y² − (dxz + dyz)/2 − dz² is +0.05, with z along the axis of Vzz. These counts move charge from anions to cations, so they compare only between sites with like neighbours, and to about 0.03 electron. A positive imbalance makes Vzz more positive, but uneven p orbitals, which aren't counted, often outweigh it.", "Where the asymmetry is near 1, Vzz's sign and axis say little.", "The remaining notes are on the crystal's structure and ground state.", "The ground state's band edges weren't searched for again with spin–orbit coupling, so its gap with that may be too wide."]}, "run_times": {"this_property": ["r²SCAN+rVV10 single point with electric field gradients (116 atoms, 30 k-points, spin-polarised, 800 eV cutoff): 8.6 min on 32 vCPUs (Intel Xeon).", "r²SCAN+rVV10 single point (116 atoms, 30 k-points, spin-polarised): 7.3 min on 16 vCPUs (AMD EPYC).", "Together these used 6.5 vCPU-hours."]}}